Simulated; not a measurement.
{"formula": "SrSiTeO6", "space_group": "P312", "property": "band gap under pressure", "method": {"name": "r²SCAN, from cells of slightly less and more volume with the shape and atoms relaxed, at 0 K", "program": "dft", "known_error": "In our tests of r²SCAN on nine mostly stiff crystals without moments, the gap's dE/d ln V was on average 1.0 eV from the measured one and its dE/dP 7 meV per GPa, though a soft crystal's error per GPa can be many times that."}, "notes": ["The slopes leave out spin–orbit coupling, which can change them.", "The remaining notes are on the crystal's structure and ground state.", "The gap in r²SCAN is typically 20 to 30% too narrow, by our tests."], "structure": {"cell": {"a": 4.952, "c": 5.44}, "sites": [["Sr", "1a", 0, 0, 0], ["Si", "1d", "1/3", "2/3", 0.5], ["Te", "1f", "2/3", "1/3", 0.5], ["O", "6l", 0.0187, 0.3912, 0.6915]], "relaxed_in": "r²SCAN", "starting_structure": "a calculated one, made by putting other elements into a structure from the Materials Project or the Crystallography Open Database and relaxing it with the learned potential PET-OMat"}, "values": {"gap_slope_with_pressure_meV_per_GPa": 46.9, "gap_slope_with_log_volume_eV": -5.27, "least_direct_gap_slope_with_log_volume_eV": -5.75, "hydrostatic_bulk_modulus_GPa": 112}, "ground_state": {"method": "r²SCAN", "program": "dft", "energy_above_hull_meV_per_atom": 9, "band_gap_eV": 4.27, "band_gap_with_spin_orbit_eV": 4.27, "magnetic_order": "none"}, "notes_on_the_results": {"notes": ["With 2% less and more volume (steps of 0.02 in ln V), and the shape and atoms relaxed, the pressure changes by +2.35 and −2.14 GPa, which is a bulk modulus of 112 GPa. Each 1% of volume changes a by 0.19% and c by 0.62%.", "The r²SCAN gap changes by +105 meV when squeezed and by −105 meV when stretched, so dE/d ln V is −5.27 eV and dE/dP is 46.9 meV per GPa.", "The least direct gap changes by +115 meV when squeezed and by −115 meV when stretched, so its dE/d ln V is −5.75 eV and its dE/dP is 51.2 meV per GPa."]}, "run_times": {"this_property": ["r²SCAN relaxation in a fixed cell, 5 runs (9 atoms, 448 k-points): from 8 s (1 step) to 11 s (4 steps) on 16 vCPUs (AMD EPYC), summing to 48 s.", "r²SCAN single point with band energies, 3 runs (9 atoms, bands at 36 k-points): from 9 s (96 k-points) to 10 s (81 k-points) on 4 vCPUs (AMD EPYC), summing to 29 s.", "Together these used 15 vCPU-minutes."]}}